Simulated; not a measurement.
{"formula": "Ti3Ga2Al3", "space_group": "Pmmm", "property": "optical response and colour of a metal", "method": {"name": "r²SCAN", "program": "dft", "known_error": "In our tests on 21 metals, its reflectance near 633 nm missed the measured one by 4 percentage points in the median, but by 19 to 28 in copper, TiN and AuAl₂, and in an earlier test by 38 in VN."}, "notes": ["The spectrum is that of independent particles, without local fields or spin–orbit coupling. The free electrons' damping isn't calculated, but taken as 0.1 eV. The transitions between bands are smeared by 0.1 eV, and their lifetimes, which would smooth peaks and dips, are left out.", "A reflectance is a flat surface's at normal incidence, and the colour is that of its mirror reflection in daylight. They and ε are means over polarisations. The film is free-standing and has that mean ε, and the sunlight is AM1.5G. The sphere is far smaller than the wavelength, and a value for a range is a mean over photon energy.", "The lowest plasmon is taken as the first energy at which ε₁ rises through zero with an ε₂ under 2, or under 5 if that zero is sharp. The strongest peak of energy loss can lie far higher. Over 8 eV ε₁ often grazes zero, so the plasmon can be many eV wide, and another zero could have counted. Its energy hasn't been tested against measurement."], "structure": {"cell": {"a": 3.878, "b": 4.006, "c": 8.016}, "sites": [["Ti", "1a", 0, 0, 0], ["Ti", "2s", 0.5, 0, 0.2652], ["Ga", "2r", 0, 0.5, 0.2399], ["Al", "1c", 0, 0, 0.5], ["Al", "1f", 0.5, 0.5, 0], ["Al", "1h", 0.5, 0.5, 0.5]], "relaxed_in": "r²SCAN", "starting_structure": "a calculated one from the Alexandria database"}, "values": {"unscreened_plasma_energy_of_free_electrons_eV": 3.95, "least_unscreened_plasma_energy_over_polarisations_eV": 3.48, "polarisation_of_plasmon_and_onset": "along a", "lowest_plasmon_eV": 16.41, "interband_onset_eV": null, "reflectance_percent": {"450 nm": 48, "550 nm": 51, "633 nm": 53, "650 nm": 53}, "permittivity_at_633_nm": {"ε1": 2.5, "ε2": 21}, "interband_ε2": {"0.5 eV": 48, "0.75 eV": 38, "1 eV": 27, "1.25 eV": 26, "1.5 eV": 23, "2 eV": 21, "3 eV": 14, "5 eV": 15}, "colour_CIELAB": {"L*": 77, "a*": 0, "b*": 3, "C*": 3}, "sunlight_absorbed_by_an_opaque_piece_percent": 45, "daylight_through_a_10_nm_film_percent": 23, "width_of_hyperbolic_range_eV": 0.0, "absorption_of_a_small_sphere_in_water_um2_per_um3": {"400 to 700 nm": 14, "700 to 1350 nm": 5.4}, "mean_interband_ε2_from_800_to_2500_nm": 31}, "ground_state": {"method": "r²SCAN", "program": "dft", "energy_above_hull_meV_per_atom": 20, "magnetic_order": "none"}, "notes_on_the_results": {"notes": ["The free electrons' plasma energy is 3.95 eV (4.4 along a, 3.5 along b and 3.9 along c). The plasmon is given for light polarised along a, where the crystal conducts best. That polarisation's ε₁ first rises through zero at 1.14 eV, but with an ε₂ of 24 that is too damped to count as a plasmon. The lowest zero that is sharp, or has little loss, is the plasmon at 16.41 eV.", "Up to 8 eV, the mean ε₂ of the transitions between bands has a local peak of 16 at 5.3 eV. For light polarised along a, the ε₂ of the transitions between bands is already over 1 at 0.3 eV, the lowest energy that is looked at, so no onset is given. A clear window, in which it stays under 1 just above the plasmon, is looked for only where the plasmon lies under 5 eV.", "At 633 nm, depending on the polarisation, it reflects 52% along a, 51% along b and 55% along c, a contrast of 4 points.", "The absorption of a small sphere of it in water has no strong, clear peak between 0.5 and 5 eV, but rises to 33 μm² per μm³ by 5 eV. The sphere's plasmon needs ε₁ near −3.5 and a small ε₂.", "From 2.09 eV to 2.62 eV, ε₁ is negative for one polarisation and positive for another, and that is the widest of several such stretches. But to count as hyperbolic it has to be larger in size than ε₂ in both, and no such range is 0.05 eV wide. Within that stretch it comes nearest at 2.32 eV, where ε is 2.0 + 18i along a, 4.2 + 18i along b and −1.6 + 18i along c."]}, "run_times": {"this_property": ["r²SCAN single point with independent-particle optics (8 atoms, 486 k-points, 91 bands, k·p interpolation between the k-points): 79 s on 4 vCPUs (AMD EPYC)."]}}